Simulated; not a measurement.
{"step": "WBr5* + SiI3* → WBr4* + SiBrI3*", "face": "tetragonal WSi₂(112)", "about": "Part of a network of reactions for the thermal atomic layer deposition of WSi2 on itself. The slab was cut from the crystal at rev-vdW-DF2's lattice (a = 3.226, c = 7.858 Å), and is 8.4 Å thick, with its lowest 57% of atoms held and Si outermost. In rev-vdW-DF2 it had the lowest surface energy of 19 endings of 9 low-index faces that aren't polar, each in its smallest cell, at chemical potentials midway between those of the film's equilibria with its two neighbouring solids. In rev-vdW-DF2's tests of this slab with Cl, CO and an adatom, a finer k-mesh than the energies' moved an energy of adsorption by up to 0.005 eV (0.3%), a wider cell (where the site was the same) by 0.04 eV (2.4%), and more held layers by 0.09 eV (5.5%), where the percentages are of those energies' mean size. Its outer atoms shift off their symmetric places, in patterns that lie within 0.02 eV a cell of one another. The film is taken to be this form of the crystal, though it may grow in another, or be amorphous.", "method": "Plane-wave PAW DFT in our DFT code. rev-vdW-DF2 made the structures and vibrations, from starts that learned potentials proposed, and r²SCAN+rVV10, optB88-vdW and RPBE are single points on those structures. optB88-vdW is close kin to rev-vdW-DF2, so their agreement shows little, and RPBE has no dispersion, so it binds large fragments too weakly. A star marks what is adsorbed. Each fragment is alone in its cell on a clean face, where a film that grows is crowded and rough. Energies are electronic, with no zero-point energy unless they say so. The slab is W32Si80, with its lowest 64 atoms held, in a cell of 1.66 nm² by 27.5 Å, with a dipole correction. Its k-mesh is 2×2 shifted for structures and 3×3 shifted for energies, which are extrapolated from a Gaussian smearing of 0.2 eV. Each energy had a search for lower electronic states. rev-vdW-DF2's also tested for a magnet, and the other methods have spin only where it found one. Wavenumbers are with the slab held still, so by the reduced mass the stretch of a bond to one of its atoms is too low, by up to about half where that atom is much the lighter. Reactants and products are each at their lowest found, and apart, from runs that aren't among those timed here. For a metal complex that any cycle doses, a whole silane, H2, O2, O3 and N2O, that is only among the forms in which it lands from the gas. Atoms count as bonded within 1.22 times the sum of their covalent radii plus 0.1 Å, and hollows of different stacking aren't told apart.", "search": "The learned potential PET-MAD began 18 scans and 40 guesses with the bonds half made, and refined the lowest, which it also tried at 24 other places. Another learned potential climbed from 32 copies of the lowest tops. DFT tried 3 of the lowest paths, and a lower one may exist. Moves between sites and conformers are taken to be faster than the step. One calculator jumped between all these structures, which is the likely cause of any warning on its trajectory's energy.", "known_errors": ["Against 15 barriers of small molecules on Ru, Rh, Ir and NiAl, derived from measurements (three are those of functionals that match molecular beams, one of them RPBE), the mean absolute error was 0.41 eV (46% of the mean size) in rev-vdW-DF2, 0.50 (55%) in r²SCAN+rVV10, 0.35 (39%) in optB88-vdW and 0.16 (18%) in RPBE. On average rev-vdW-DF2 put the 7 from the gas 0.56 eV (77%) too low, the 5 splittings on the surface 0.29 eV (31%) too low and the 3 recombinations 0.28 eV (22%) too high. In rev-vdW-DF2, 29 differences between them of over 0.2 eV (0.87 on average) were 58% off, and 86% had the right sign. So rev-vdW-DF2 missed our pass mark (0.2 eV and 25%, with differences under 50% off and 85% right in sign). RPBE met it. Trends between faces are barely tested. No measured case had a halogen, a precursor or a large ligand, or was on Mo or a silicide.", "In all 26 whole reactions that were checked against tabulated enthalpies (of metal halides, carbonyls and RuO₄), all four methods put the way from the gaseous precursor to the film too far uphill, by a mean 1.6 to 1.9 eV a molecule (47% to 57% of the mean size). Their spread doesn't show this error, and how it's shared among the steps is unknown.", "A random 162 steps were searched again on PET-MAD alone, about three times as hard and from another seed. In rev-vdW-DF2 its top was over 0.1 eV lower (about 14% of a typical barrier) in 24, and that much higher in 11. Only 10 of the lower ones were converged saddles that lead to the products, and those were at most 0.5 eV lower.", "As a test of the program alone, VASP made r²SCAN+rVV10 single points on the same structures for 1099 steps of smaller fragments without spin. Its barriers differed from our DFT code's by a mean 0.004 eV (0.6% of their mean size), and by at most 0.03."], "outcome": "On the lowest proposed path DFT couldn't converge this step's saddle, so the barrier is only an estimate, which may be too high or too low. The top is no stationary point: DFT relaxed it with its reacting coordinates held where PET-MAD's path was highest, and with springs on any other bond within the adsorbate that was about to part. ", "reaction_energy_eV": {"rev-vdW-DF2": -0.29, "r²SCAN+rVV10": 0.12, "optB88-vdW": -0.25, "RPBE": -0.07, "range": "0.41 eV, 225% of their mean size (0.41 eV without RPBE)", "signs": "differ"}, "in_rev-vdW-DF2": {"apart": {"WBr5*": "W to 2 Si and 1 W; Br to 1 Si (×4)", "SiI3*": "Si to 1 Si", "WBr4*": "W to 3 Si and 1 W; Br to 1 Si (×2)", "SiBrI3*": "I to 1 Si (×3)"}, "at_the_top": {"bonds_to_the_slab_Å": {"W1–Si(s)": [2.48, 2.5], "Br5–Si(s)": [2.5], "Br6–Si(s)": [2.37], "I7–Si(s)": [2.58], "Si8–Si(s)": [2.7], "I9–Si(s)": [2.71]}, "own_bonds_Å": {"W1–Br2": 2.57, "W1–Br3": 2.55, "W1–Br4": 2.54, "W1–Br5": 3.05, "W1–Br6": 2.78, "Br5–Si8": 2.61, "I7–Si8": 3.01, "Si8–I9": 2.78, "Si8–I10": 2.53}, "bader_charge_e": -1.47, "bader_charges_e": {"W1": 1.07, "Br2": -0.42, "Br3": -0.46, "Br4": -0.44, "Br5": -0.48, "Br6": -0.53, "I7": -0.35, "Si8": 0.77, "I9": -0.28, "I10": -0.37}, "work_function_eV": {"clean": 4.64, "with_it": 5.26}, "moment_of_the_cell_μB": 0.68, "largest_move_of_a_slab_atom_Å": 0.43, "wavenumbers_cm-1": "17i 12 27 29 38 44 50 58 63 68 70 71 76 81 87 89 91 101 105 118 125 129 134 172 178 190 193 212 221 310", "structure_Å": "W1 0.00 0.00 1.82; Br2 -1.65 1.87 2.45; Br3 0.02 -0.49 4.32; Br4 2.04 1.43 2.32; Br5 2.32 -1.91 2.30; Br6 -2.15 -1.70 2.25; I7 3.25 -7.43 2.50; Si8 2.87 -4.46 2.16; I9 0.20 -4.97 2.72; I10 4.08 -4.26 4.37; Si(s) 0.62 -0.92 -0.42; Si(s) -0.03 1.73 0.04; Si(s) 3.23 -1.70 -0.02; Si(s) -2.99 -1.71 0.03; Si(s) 3.26 -8.06 0.00; Si(s) 3.79 -4.09 -0.35; Si(s) 0.11 -4.88 0.01"}}, "notes": ["SiBrI3* is taken as it lands from the gas, with no full bond from its Si to the slab. A form with one may be much lower, and may be the one in which it lands on another face.", "Whatever has over nine atoms other than H is in a wider cell than the rest. Each energy is taken against its own cell's clean slab."], "doubts": ["Some of these results are doubtful; see the notes after them."], "notes_on_the_results": {"doubts": ["WBr4* moves distant atoms of the slab by up to 0.45 Å, so its energy may include a change of the face itself."]}, "run_times": ["a search for a fragment's poses with the learned potential PET-MAD (118 atoms): 1,142 s on 16 vCPUs (AMD EPYC).", "a search for a step's saddles with the learned potential PET-MAD (122 atoms): 2,351 s on 16 vCPUs (AMD EPYC).", "rev-vdW-DF2 search for a saddle and its ends in our DFT code, with the learned potential PET-MAD choosing the steps, 2 runs (122 atoms): 1,616 to 5,273 s each on 16 vCPUs (AMD EPYC).", "rev-vdW-DF2 relaxation of a slab in our DFT code (112 atoms): 51 s on 16 vCPUs (AMD EPYC).", "rev-vdW-DF2 single point on a slab in our DFT code, with a search for lower electronic states, 2 runs (112 atoms): 35 to 368 s each on 16 vCPUs (AMD EPYC).", "r²SCAN+rVV10 single point on a slab in our DFT code, with a search for lower electronic states (112 atoms): 165 s on 16 vCPUs (AMD EPYC).", "optB88-vdW single point on a slab in our DFT code, with a search for lower electronic states (112 atoms): 110 s on 16 vCPUs (AMD EPYC).", "RPBE single point on a slab in our DFT code, with a search for lower electronic states (112 atoms): 62 s on 16 vCPUs (AMD EPYC).", "searches for saddles and their ends with a learned potential, and not DFT (122 atoms): 31 s on one shared H100.", "rev-vdW-DF2 single point on a slab in our DFT code, with a search for lower electronic states (122 atoms): 196 s on 32 vCPUs (Intel Xeon).", "r²SCAN+rVV10 single point on a slab in our DFT code, with a search for lower electronic states (122 atoms): 560 s on 32 vCPUs (Intel Xeon).", "optB88-vdW single point on a slab in our DFT code, with a search for lower electronic states (122 atoms): 442 s on 32 vCPUs (Intel Xeon).", "RPBE single point on a slab in our DFT code, with a search for lower electronic states (122 atoms): 126 s on 32 vCPUs (Intel Xeon).", "rev-vdW-DF2 force constants of an adsorbate by finite differences in our DFT code, 2 runs (122 atoms): 1,018 to 1,681 s each on 16 vCPUs (AMD EPYC, Intel Xeon)."]}